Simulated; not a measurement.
{"property": "binding of a point defect to a dislocation", "host": "AlAs", "host_structure": "zinc-blende", "dislocation": "perfect 60° dislocation", "burgers_vector": "1/2⟨110⟩, 4.02 Å long", "line": "⟨110⟩", "glide_plane": "{111}", "core": "Al core", "form": "glide set, with a 5/7 ring and a single period (rings as seen along the line)", "defect": "Al in place of As", "series": ["Substitutes for As, and its vacancy, at the perfect 60° dislocation (Al core) in AlAs, by defect", "Al in place of As at the dislocations of AlAs, by dislocation"], "definition": "The defect's energy in the perfect crystal less that at its best place found at the core, each over the same cell without it, so that a positive value means attraction. The defect is defined by the atoms added and removed, and may take any shape. The main value has the Fermi level at the middle of each method's own gap, and on each side the charge that HSE06 makes stable there, among those found. The cores' own bands keep their filling.", "cell": "A periodic cell of 576 atoms, 16.1 Å long along the line, has two straight dislocations of opposite sign. Each lies 20 Å from the nearest other, and the cell was strained to cancel its mean stress, except along the line. They were begun undissociated, and the cell is too small for widely split partials. The two cores are chemically unlike, and can carry opposite charges, which shifts each one's electrostatic potential. One dislocation takes the defect.", "method": "Plane-wave PAW DFT in our DFT code, at 0 K, with no vibrations or spin–orbit coupling. Every run has a cutoff of 330 eV (the middle of its fade, and below the program's default for many elements), with our DFT code's larger frozen core for As, and Gaussian smearing of 0.01 eV. r²SCAN relaxed the structures, at its own lattice. The values in HSE06 and a dielectric-dependent r²SCAN hybrid (12.1% exact exchange, which is 1/ε∞ in r²SCAN) are single points on those. Each supercell's energy follows our DFT code's search for lower electronic states, magnetic ones included. The reference is a perfect supercell of 576 atoms with the same length along the line. Forces are under 0.02 eV/Å, at the k-point (¼, ¼, ¼). Charged cells have Kumagai and Oba's correction, with r²SCAN's static permittivity (a mean of 10.3), and the two cells are aligned by the potential at the atoms farthest from the cores. A charge counts only where our own test finds its carriers bound to the defect, and not spread through the cell or along a core. A carrier that only a hybrid's own relaxation would trap is missed.", "search": "At the core the learned potential PET-MAD made 57 relaxations, from unlike sites and from random leaps. At each charge of the main search another learned potential relaxed 37 starts. DFT relaxed 35 structures: the lowest of those and some sites picked for their strain or bonding, and at other charges its own lowest and some with a bond opened. The perfect crystal was searched likewise, with 17 in DFT.", "known_errors": "This kind of calculation missed its small check against measurements. In Si, r²SCAN binds neutral O 44% and neutral B 90% more strongly than measured, and neutral Au 53% more weakly, though measurements average over sites. A weaker check of sites, mostly against images of nitride alloys, passed with 9 of 10: in eight cases in GaN, AlN and diamond (four from one experiment) r²SCAN puts the solute on the observed side of the core, as its size alone would, and in GaN it picks the dislocation that gathers more Al, but not the one that gathers more Mg. Binding energies in other hosts, and the charge levels, are unchecked. In 15 repeats, a cell with 1.8 times the atoms changed r²SCAN's binding by 0.025 eV (3%) on average, and by up to 0.08 eV (20%) for a charged dopant in GaAs. In 5, a longer line changed it by 0.016 eV (1%) on average. In 29 random cases, two searches from different seeds, one twice as wide and neither with exchanges of atoms, gave main values within 0.05 eV in 25. For a vacancy and an interstitial in SiC they differed by 0.6 and 0.7 eV (19 and 66%). In 6 cases the energy at some charge differed by over 0.1 eV, so the other charges and the levels are less sure. On 67 bindings in 14 semiconductors, r²SCAN in VASP differed by 0.024 eV (2%) on average, and at most by 0.18 eV (43%), for Cu in InP. That leaves out five in which VASP ended in another spin state, and those in which it gave no value. In 58 tests of r²SCAN, PBEsol and RPBE on small cells, these settings gave forces within 0.5% of those at 600 eV with the default cores.", "charge": {"at_the_core": 0, "in_the_perfect_crystal": 0}, "binding_energy_eV": {"r²SCAN": 1.73, "HSE06": 1.77, "dielectric-dependent r²SCAN hybrid": 1.68}, "by_charge": {"+2": {"r²SCAN at the core": "1 As + 3 Al at 2.45–2.71 Å, 0.0 μB, but not stable while the clean core is neutral, so the core itself may hold these carriers", "r²SCAN in the perfect crystal": "4 Al at 2.65–3.07 Å, 2.0 μB, and metastable, as freeing carriers to a band gains 0.12 eV"}, "+1": {"r²SCAN at the core": "4 Al + 1 As at 2.60–2.89 Å, 1.0 μB, but not stable while the clean core is neutral, so the core itself may hold these carriers", "r²SCAN in the perfect crystal": "4 Al at 2.66 Å, 3.0 μB"}, "0": {"r²SCAN at the core": "5 Al at 2.50–2.78 Å, 0.0 μB", "r²SCAN in the perfect crystal": "4 Al at 2.57–2.58 Å, 2.0 μB", "binding_eV": {"r²SCAN": 1.73, "HSE06": 1.77}}, "−1": {"r²SCAN at the core": "5 Al at 2.51–2.77 Å, 1.0 μB", "r²SCAN in the perfect crystal": "4 Al at 2.49–2.52 Å, 1.0 μB", "binding_eV": {"r²SCAN": 1.69, "HSE06": 1.66}}, "−2": {"r²SCAN at the core": "5 Al at 2.55–2.71 Å, 0.0 μB", "r²SCAN in the perfect crystal": "4 Al at 2.44–2.45 Å, 0.0 μB", "binding_eV": {"r²SCAN": 2.05, "HSE06": 2.0}}, "−3": {"r²SCAN at the core": "5 Al at 2.55–2.73 Å, 1.0 μB, but not stable while the clean core is neutral, so the core itself may hold these carriers", "r²SCAN in the perfect crystal": "not calculated"}}, "charge_levels": {"about": "Transitions between the charges that count, in eV above the perfect crystal's valence edge, so with no shallow, hydrogen-like ones. HSE06 has only the charges that r²SCAN makes stable, or nearly so, in or near its gap, at the core or in the crystal. The core's are given only within the window in which the clean core stays neutral, as judged by the clean array's bands and by opening or forming a bond to trap two carriers, with like trials of one.", "r²SCAN": {"crystal's_gap": 1.81, "in_the_perfect_crystal": {"+1/0": 0.53, "0/−1": 0.97, "−1/−2": 1.45}, "window": [0.4, 1.21], "at_the_core": {"0/−1": 1.01, "−1/−2": 1.09}, "binding_eV_with_the_Fermi_level_at_the_window's_ends": [1.59, 1.81]}, "HSE06": {"crystal's_gap": 2.09, "in_the_perfect_crystal": {"+2/+1": 0.05, "+1/0": 0.76, "0/−1": 1.15, "−1/−2": 1.6}, "window": [0.43, 1.48], "at_the_core": {"0/−1": 1.26, "−1/−2": 1.27}, "binding_eV_with_the_Fermi_level_at_the_window's_ends": [1.44, 1.87]}}, "structures_in_r²SCAN": {"about": "Of the main states. Atoms are given in Å from the guest, with z along the line, and at the core y normal to {111}. The crystal's nearest neighbours are 2.46 Å apart. A Löwdin charge depends on its basis, and suits only a comparison of the two places.", "clean_core": {"period_ang": 4.02, "in_8.03_ang_of_line": {"rings_of_3_4_5_or_7_atoms": {"5": 2, "7": 6}, "atoms_without_their_four_usual_neighbours": {"Al bonded to 1 Al and 2 As": 2, "Al bonded to 1 Al and 3 As": 2}}, "shortest_and_longest_bonds_ang": {"Al–As": [2.38, 2.64], "Al–Al": [2.53, 2.53]}, "least_and_greatest_bond_angle_deg": [92, 141]}, "at_the_core": {"ang_from_the_core's_middle": 2.8, "side": "level with its middle", "clean_site's_Voronoi_volume_percent_over_the_crystal's": 0.9, "clean_site's_neighbours": {"Al": 4}, "electron's_potential_energy_at_the_clean_site_over_the_far_atoms'_eV": -0.14, "nearest_atoms": "5 Al at 2.50–2.78 Å", "ang_off_its_site": 0.41, "host_atoms_that_moved_over_0.3_bonds": 2, "Lowdin_charge_e": -0.23, "moment_added_to_the_cell_muB": 0.0, "atoms": ["Al 0.00 0.00 0.00", "Al -0.19 1.32 2.12", "Al -0.48 -2.46 -0.25", "Al -0.75 1.25 -2.10", "Al -2.38 1.16 0.29", "Al 2.58 1.02 0.11", "As 0.83 -3.23 1.77", "As 0.45 0.01 -3.91", "As 0.03 3.55 -1.78", "As 0.82 -3.27 -2.21", "As 0.35 0.11 4.11", "As 3.73 0.04 -1.89", "As 3.78 0.03 2.00", "As -2.92 -3.14 -0.60", "As 0.04 3.69 2.31", "Al -0.30 -2.32 3.75"]}, "in_the_perfect_crystal": {"nearest_atoms": "4 Al at 2.57–2.58 Å", "ang_off_its_site": 0.01, "host_atoms_that_moved_over_0.3_bonds": 0, "Lowdin_charge_e": -0.16, "moment_added_to_the_cell_muB": 2.0, "guest's_Hirshfeld_moment_muB": 0.57, "relaxation_volume_from_the_cell's_pressure_ang3": 9.7, "atoms": ["Al 0.00 0.00 0.00", "Al 2.46 0.74 0.00", "Al -1.29 0.91 -2.03", "Al -1.29 0.91 2.03", "Al 0.11 -2.57 0.00", "As 2.31 3.23 0.00", "As -0.02 0.01 -3.98", "As -0.02 0.01 3.98", "As -2.28 -3.26 0.00", "As -1.19 3.35 -2.02", "As -1.19 3.35 2.02", "As 3.54 -0.03 -2.05", "As 1.20 -3.33 -2.05", "As 3.54 -0.03 2.05", "As 1.20 -3.33 2.05", "As -3.56 0.00 -2.02", "As -3.56 0.00 2.03"]}}, "run_times": ["r²SCAN relaxation of the host alone in the dipole's cell, with a search for lower electronic states, in our DFT code (576 atoms): 31 s on one H100.", "a search of a defect's sites and shapes, with the learned potential PET-MAD, 2 runs (576 atoms): 306 to 482 s each on 16 vCPUs (AMD EPYC, AMD EPYC 9755).", "r²SCAN relaxation of the defect in the dipole's cell, with a search for lower electronic states, in our DFT code, 35 runs (576 atoms): 37 to 239 s each on one H100.", "relaxations with a learned potential, and not DFT, 11 runs (576 atoms): 5 to 13 s each on one shared H100.", "r²SCAN relaxation of the host after the guest has left, in the dipole's cell, with a search for lower electronic states, in our DFT code, 10 runs (576 atoms): 33 to 50 s each on one H100.", "HSE06 single point of the defect in the dipole's cell, with a search for lower electronic states, in our DFT code, 5 runs (576 atoms): 52 to 61 s each on one H100.", "HSE06 single point of the host alone in the dipole's cell, with a search for lower electronic states, in our DFT code (576 atoms): 49 s on one H100.", "r²SCAN relaxation of carriers that the clean core traps, in the dipole's cell, with a search for lower electronic states, in our DFT code, 6 runs (576 atoms): 59 to 169 s each on one H100.", "HSE06 single point of carriers that the clean core traps, in the dipole's cell, with a search for lower electronic states, in our DFT code, 3 runs (576 atoms): 52 to 53 s each on one H100.", "dielectric-dependent r²SCAN hybrid single point of the defect in the dipole's cell, with a search for lower electronic states, in our DFT code (576 atoms): 76 s on one H100.", "dielectric-dependent r²SCAN hybrid single point of the host alone in the dipole's cell, with a search for lower electronic states, in our DFT code (576 atoms): 70 s on one H100.", "r²SCAN relaxation of the host alone in the perfect supercell, with a search for lower electronic states, in our DFT code (576 atoms): 24 s on one H100.", "r²SCAN relaxation of the defect in the perfect supercell, with a search for lower electronic states, in our DFT code, 17 runs (576 atoms): 29 to 312 s each on one H100.", "HSE06 single point of the defect in the perfect supercell, with a search for lower electronic states, in our DFT code, 5 runs (576 atoms): 49 to 63 s each on one H100.", "HSE06 single point of the host alone in the perfect supercell, with a search for lower electronic states, in our DFT code (576 atoms): 50 s on one H100.", "dielectric-dependent r²SCAN hybrid single point of the defect in the perfect supercell, with a search for lower electronic states, in our DFT code (576 atoms): 76 s on one H100.", "dielectric-dependent r²SCAN hybrid single point of the host alone in the perfect supercell, with a search for lower electronic states, in our DFT code (576 atoms): 72 s on one H100."]}